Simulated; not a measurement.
{"formula": "PuSi2", "space_group": "I4_1/amd", "property": "optical response and colour of a metal", "method": {"name": "r²SCAN", "program": "dft", "known_error": "In our tests on 21 metals, its reflectance near 633 nm missed the measured one by 4 percentage points in the median, but by 19 to 28 in copper, TiN and AuAl₂, and in an earlier test by 38 in VN."}, "notes": ["The spectrum is that of independent particles, without local fields or spin–orbit coupling. The free electrons' damping isn't calculated, but taken as 0.1 eV. The transitions between bands are smeared by 0.1 eV, and their lifetimes, which would smooth peaks and dips, are left out.", "A reflectance is a flat surface's at normal incidence, and the colour is that of its mirror reflection in daylight. They and ε are means over polarisations. The film is free-standing and has that mean ε, and the sunlight is AM1.5G. The sphere is far smaller than the wavelength, and a value for a range is a mean over photon energy.", "The lowest plasmon is taken as the first energy at which ε₁ rises through zero with an ε₂ under 2, or under 5 if that zero is sharp. The strongest peak of energy loss can lie far higher. Over 8 eV ε₁ often grazes zero, so the plasmon can be many eV wide, and another zero could have counted. Its energy hasn't been tested against measurement.", "The remaining notes are on the crystal's structure and ground state.", "A real form can lie above another if it is made at high pressure or temperature. DFT can also misrank two forms, as r²SCAN puts rutile above anatase, and hcp Co above bcc.", "A partly filled 5f shell has several states in r²SCAN, and a calculation can end in one that is up to 0.1 eV per atom above the lowest, with another gap and another ranking of the magnetic orders. In our tests, r²SCAN's volumes for metals with moments on plutonium ran from 6% too small to 10% too large.", "The ground state's moments on plutonium are the spins alone, without the orbital moments that spin–orbit coupling brings. The real moments on plutonium, and their order, may be quite different, and in many such metals they vanish.", "DFT can miss strong correlation in the 5f bands of plutonium, so the real states at the Fermi level may be quite different.", "r²SCAN can give a metal moments that are too large, or that the real one lacks, and can choose the wrong order."], "caution": "Some of these results are doubtful; see the notes after them.", "values": {"unscreened_plasma_energy_of_free_electrons_eV": 2.03, "polarisation_of_plasmon_and_onset": "along c", "lowest_plasmon_eV": 16.11, "interband_onset_eV": null, "reflectance_percent": {"450 nm": 53, "550 nm": 55, "633 nm": 57, "650 nm": 57}, "permittivity_at_633_nm": {"ε1": 1.8, "ε2": 24}, "interband_ε2": {"0.5 eV": 62, "0.75 eV": 41, "1 eV": 35, "1.25 eV": 33, "1.5 eV": 33, "2 eV": 24, "3 eV": 14, "5 eV": 12}, "colour_CIELAB": {"L*": 79, "a*": -1, "b*": 2, "C*": 2}, "sunlight_absorbed_by_an_opaque_piece_percent": 43, "daylight_through_a_10_nm_film_percent": 20, "width_of_hyperbolic_range_eV": null, "absorption_of_a_small_sphere_in_water_um2_per_um3": {"400 to 700 nm": 14, "700 to 1350 nm": 3.8}, "mean_interband_ε2_from_800_to_2500_nm": 39}, "structure": {"origin_choice": 2, "cell": {"a": 4.029, "c": 13.968}, "sites": [["Pu", "4a", 0, 0.75, 0.125], ["Si", "8e", 0, 0.25, 0.292]], "relaxed_in": "r²SCAN", "starting_structure": "a measured one from the Crystallography Open Database"}, "ground_state": {"method": "r²SCAN", "program": "dft", "energy_above_hull_meV_per_atom": 21, "magnetic_order": "antiferromagnetic"}, "notes_on_the_results": {"notes": ["The free electrons' plasma energy is 2.03 eV (1.6 across c and 2.7 along c). The plasmon is given for light polarised along c, where the crystal conducts best. That polarisation's ε₁ first rises through zero at 0.69 eV, but with an ε₂ of 55 that is too damped to count as a plasmon. The lowest zero that is sharp, or has little loss, is the plasmon at 16.11 eV.", "Up to 8 eV, the mean ε₂ of the transitions between bands has a local peak of 14 at 4.7 eV. For light polarised along c, the ε₂ of the transitions between bands is already over 1 at 0.3 eV, the lowest energy that is looked at, so no onset is given. A clear window, in which it stays under 1 just above the plasmon, is looked for only where the plasmon lies under 5 eV.", "At 633 nm, by axis, ε is 5.8 + 25i across c and −6.3 + 23i along c. Depending on the polarisation, it reflects 54% across c and 62% along c, a contrast of 8 points.", "The absorption of a small sphere of it in water has no strong, clear peak between 0.5 and 5 eV, but rises to 42 μm² per μm³ by 5 eV. The sphere's plasmon needs ε₁ near −3.5 and a small ε₂.", "From 1.46 eV to 2.51 eV, ε₁ is negative for one polarisation and positive for another, and that is the widest of several such stretches. But to count as hyperbolic it has to be larger in size than ε₂ in both, and no such range is 0.05 eV wide. Within that stretch it comes nearest at 1.84 eV, where ε is 6.9 + 26i across c and −7.6 + 27i along c.", "These are the figures of the magnetic order that is given, and can change much with that order. The plasma energy and colour can be far off if the moments are false. Correlation, which makes the electrons of a narrow f band heavier, is left out, so the real plasma energies are probably lower. Its magnetic order, with its orbitals, has less symmetry than the structure, and so adds to any difference between polarisations. Domains, or warmth, would average that part out. r²SCAN misplaces the f levels of Pu, so the transitions from or to them are unreliable.", "The order of its spins splits polarisations that the structure makes alike, so its contrast between polarisations and any hyperbolic range may owe something to that order, and aren't given as values.", "The remaining notes are on the crystal's structure and ground state.", "Its volume ends 5% larger than in the measured structure from which it began, which is beyond the usual error.", "The crystal lies 21 meV per atom above another structure of this formula, one from the Materials Project in space group P6/mmm.", "In its magnetic order, a distortion strains the crystal by up to 0.5%, which is averaged out in the structure that is given.", "Spin–orbit coupling takes the ground state's density of states at the Fermi level from 0.47 to 0.96 per eV per atom. So large a change may come from a sharp peak, and is then unreliable."]}, "run_times": {"this_property": ["r²SCAN single point with independent-particle optics (12 atoms, 432 k-points, 114 empty bands, spin-polarised): 42 min on 16 vCPUs (AMD EPYC)."]}}